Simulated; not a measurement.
{"formula": "MgPd4GaAl2", "space_group": "R-3m", "property": "Bader charges", "method": {"name": "r²SCAN, with Bader's analysis of the density", "program": "our DFT code", "known_error": "In our tests on over 100 crystals, our DFT code's and VASP's mean charges of an element differed by 0.01 e in the median, and by about 0.3 e at most, in perchlorates, where our DFT code's match a calculation with all the electrons."}, "notes": ["Sites are numbered by element in the order of the structure's list, and are given only where an element's atoms differ by 0.05 e or more.", "A Bader charge is not an oxidation state: in a salt it's usually smaller, and in an alloy it also counts how the atoms share the space.", "Our own script averages the atoms' charges, and gives any maximum of the density on a bond between two like atoms of a non-metal or metalloid to those atoms.", "Electrons between the atoms, as in an electride, count as an atom's unless the density has a maximum there."], "structure": {"cell": {"a": 4.358, "c": 21.284}, "sites": [["Mg", "3a", 0, 0, 0], ["Pd", "6c", 0, 0, 0.1278], ["Pd", "6c", 0, 0, 0.3786], ["Ga", "3b", 0, 0, 0.5], ["Al", "6c", 0, 0, 0.2517]], "relaxed_in": "r²SCAN", "starting_structure": "a calculated one from the Alexandria database"}, "values": {"mean_charges_e": {"Mg": 1.61, "Pd": -1.36, "Ga": 0.53, "Al": 1.66}, "charges_of_unlike_sites_e": {"Pd1": -1.18, "Pd2": -1.55}, "mean_basin_volumes_Å3": {"Mg": 5.1, "Pd": 21.0, "Ga": 12.1, "Al": 7.7}}, "ground_state": {"method": "r²SCAN", "program": "our DFT code", "energy_above_hull_meV_per_atom": 29, "magnetic_order": "none"}, "run_times": {"this_property": ["Our DFT code, r²SCAN single point with Bader charges (8 atoms, 864 k-points): 31 s on 4 vCPUs (AMD EPYC)."]}}